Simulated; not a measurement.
{"formula": "BiSbSe3", "space_group": "Pnma", "property": "band gap", "method": {"name": "HSE06, without phonons or spin–orbit coupling, but for the values that name the coupling", "program": "dft", "known_error": "In our tests on 56 compounds of Tl, Pb or Bi, HSE06 without spin–orbit coupling missed the measured gap by 0.5 eV on average, and was usually too wide."}, "notes": ["HSE06's band edges were sought on its k-mesh, at points where the ground state's bands lie at or near their edges, and where its own levels pointed to a narrower gap. So a place that symmetry doesn't fix is usually taken from those bands, and is only rough.", "The change that spin–orbit coupling makes to the gap is from HSE06 made self-consistent with it.", "In our tests on 16 gaps under 4 eV, HSE06 with the coupling was 0.2 eV narrower than measured on average, and it can be 1 eV narrower in an ionic crystal.", "Coordinates of k are in the reciprocal axes of the conventional cell.", "The remaining notes are on the crystal's structure and ground state.", "The ground state's band edges weren't searched for again with spin–orbit coupling, so its gap with that may be too wide. The ground state's two gaps alone don't show whether spin–orbit coupling has inverted the bands."], "structure": {"cell": {"a": 11.902, "b": 4.065, "c": 11.578}, "sites": [["Bi", "4c", 0.0098, 0.25, 0.1671], ["Sb", "4c", 0.3517, 0.25, 0.9546], ["Se", "4c", 0.0543, 0.25, 0.6293], ["Se", "4c", 0.2105, 0.25, 0.3049], ["Se", "4c", 0.3728, 0.25, 0.5556]], "relaxed_in": "r²SCAN+rVV10", "starting_structure": "a calculated one from the Materials Project"}, "values": {"band_gap_eV": 1.34, "gap_type": "indirect", "valence_top_at": "near k = (0.4, 0.03, 0.06)", "conduction_bottom_at": "Γ", "least_direct_gap_eV": 1.4, "least_direct_gap_at": "Γ", "band_gap_with_spin_orbit_eV": 0.99, "least_direct_gap_with_spin_orbit_eV": 1.05}, "ground_state": {"method": "r²SCAN+rVV10", "program": "dft", "energy_above_hull_meV_per_atom": 5, "band_gap_eV": 1.07, "band_gap_with_spin_orbit_eV": 0.78, "magnetic_order": "none"}, "notes_on_the_results": {"notes": ["At their nearest, the two edges' k-points lie 0.22 Å⁻¹ apart."]}, "run_times": {"this_property": ["HSE06 single point with band energies, 2 runs (20 atoms): 61 s (24 k-points, bands at 5 k-points) and 76 s (32 k-points, bands at 3 k-points) on 32 vCPUs (AMD EPYC).", "HSE06 single point with band energies (20 atoms, 6 k-points, bands at 8 k-points): 70 s on 16 vCPUs (AMD EPYC).", "HSE06+SOC single point with band energies (20 atoms, 24 k-points, bands at 1 k-point): 19 min on 8 vCPUs (AMD EPYC).", "Together these used 4.1 vCPU-hours."]}}